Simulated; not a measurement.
{"formula": "ZrNiIrAl", "space_group": "F-43m", "property": "relaxed structure and formation energy", "method": {"name": "r²SCAN", "program": "dft", "known_error": "On alloys and other crystals with few anions or none in our tests, it missed measured formation enthalpies by 0.05 eV per atom and volumes by 1.5% on average. Its competing phases and elements may have used any of our builds. Put on one zero, their energies agreed within 0.13 meV per atom in nine of ten, but about one magnetic run in fifty ended in another state."}, "notes": ["A learned potential took the relaxation's first steps, and DFT finished it. No distortion of lower symmetry was looked for, except any that an order of spins or orbitals brings, so the crystal may be unstable against one.", "The values with spin–orbit coupling rest on a further run, with no atom moved and the spins started along c. All the others leave it out.", "The hull is built from a list of measured and predicted phases of these elements, in the same method. Most of those were relaxed by a learned potential and then loosely by DFT, which in a few left the potential's cell as it was.", "In our tests the cohesive energies of 22 transition metals missed by 0.4 eV per atom on average, and a compound carries its elements' errors in proportion.", "The formation energy is relative to ω-Zr (lower in r²SCAN than its usual form), ferromagnetic fcc Ni, fcc Ir and fcc Al.", "Our list of phases has no other structure of this formula, so none was compared.", "Its gap is called direct or indirect in the zone of the magnetic cell, which is twice as large as the crystal's primitive cell and folds its bands.", "Its two gaps alone don't show whether spin–orbit coupling has inverted the bands.", "r²SCAN can choose the wrong magnetic order, or give one to a crystal that really has none."], "caution": "Some of these results are doubtful; see the notes after them.", "structure": {"cell": {"a": 6.232}, "sites": [["Zr", "4a", 0, 0, 0], ["Ni", "4c", 0.25, 0.25, 0.25], ["Ir", "4d", 0.75, 0.75, 0.75], ["Al", "4b", 0.5, 0.5, 0.5]], "relaxed_in": "r²SCAN", "before_relaxation": {"source": "a calculated one from the Alexandria database", "space_group": "F-43m", "cell": {"a": 6.278}, "sites": [["Zr", "4a", 0, 0, 0], ["Ni", "4c", 0.25, 0.25, 0.25], ["Ir", "4d", 0.75, 0.75, 0.75], ["Al", "4b", 0.5, 0.5, 0.5]]}}, "values": {"formation_energy_eV_per_atom": -0.813, "energy_above_hull_meV_per_atom": 21, "cohesive_energy_eV_per_atom": 6.08, "band_gap_eV": 0.18, "gap_is_direct": false, "least_direct_gap_eV": 0.38, "density_g_per_cm3": 10.13, "volume_Å3_per_atom": 15.12, "magnetic_order": "antiferromagnetic", "kind_of_order_is_decided_in_this_method": true, "net_moment_μB_per_formula_unit": 0.0, "formation_energy_with_spin_orbit_eV_per_atom": -0.806, "band_gap_with_spin_orbit_eV": 0.12, "dimensions_of_bonding": 3, "is_polar": false, "nearest_neighbours_Å": {"Ni–Al": 2.7, "Zr–Ir": 2.7, "Zr–Ni": 2.7}, "neighbours": {"Zr": "4 Ni at 2.70 Å, 4 Ir at 2.70 Å and 6 Al at 3.12 Å", "Ni": "4 Al at 2.70 Å, 4 Zr at 2.70 Å and 6 Ir at 3.12 Å", "Ir": "4 Zr at 2.70 Å, 4 Al at 2.70 Å and 6 Ni at 3.12 Å", "Al": "4 Ni at 2.70 Å, 4 Ir at 2.70 Å and 6 Zr at 3.12 Å"}, "lowest_mixture_of_other_formulas": [{"formula": "ZrIrAl", "space_group": "Pnma", "share_of_atoms": 0.43, "formation_energy_eV_per_atom": -1.024, "structure_is_from": "Alexandria"}, {"formula": "ZrNi3", "space_group": "P6_3/mmc", "share_of_atoms": 0.268, "formation_energy_eV_per_atom": -0.441, "structure_is_from": "the Materials Project"}, {"formula": "ZrIr5Al4", "space_group": "P4/mmm", "share_of_atoms": 0.213, "formation_energy_eV_per_atom": -1.04, "structure_is_from": "Alexandria"}, {"formula": "Zr6Ni16Al7", "space_group": "Fm-3m", "share_of_atoms": 0.088, "formation_energy_eV_per_atom": -0.616, "structure_is_from": "Alexandria"}], "energy_above_that_mixture_meV_per_atom": 21}, "notes_on_the_results": {"notes": ["Calculated moments can open a gap as narrow as this crystal's in one that is really a metal, as r²SCAN's do in TaSe₂, though a real gap may also be wider."]}, "run_times": {"relaxation_and_ground_state": ["The learned potential PET-OMat, first guess at the structure, which DFT may not use (4 atoms): 11 s on 4 vCPUs (AMD EPYC).", "r²SCAN single point, 9 runs: from 5 s (4 atoms, 5×5×5 k-mesh, spin-polarised) to 26 s (8 atoms, 338 k-points, spin-polarised) on 4 vCPUs, summing to 99 s.", "r²SCAN relaxation, 5 runs (4 atoms, 9×9×9 k-mesh, spin-polarised): from 7 s (2 steps) to 13 s (4 steps) on 4 vCPUs (AMD EPYC), summing to 54 s.", "r²SCAN relaxation, 2 runs (4 atoms, 15×15×15 k-mesh, spin-polarised): 10 s (4 steps) and 11 s (5 steps) on 16 vCPUs (AMD EPYC).", "r²SCAN single point with band energies (8 atoms, 338 k-points, bands at 99 k-points, spin-polarised): 10 s on 16 vCPUs (AMD EPYC).", "r²SCAN single point with band energies, 3 runs (8 atoms, spin-polarised): from 12 s (108 k-points, bands at 10 k-points) to 19 s (338 k-points, bands at 42 k-points) on 4 vCPUs (AMD EPYC), summing to 46 s.", "r²SCAN+SOC single point with band energies (8 atoms, 108 k-points, bands at 10 k-points): 34 s on 4 vCPUs (AMD EPYC).", "r²SCAN+SOC single point with band energies (8 atoms, 108 k-points, with a search for the band edges over many further k-points): 13 s on 16 vCPUs (AMD EPYC).", "Together these used 28 vCPU-minutes."]}}